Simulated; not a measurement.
{"formula": "AgRhS2", "space_group": "P2_1/m", "property": "relaxed structure and formation energy", "method": {"name": "r²SCAN", "program": "dft", "known_error": "On compounds other than oxides and halides in our tests, it missed measured formation enthalpies by 0.06 eV per atom and volumes by 1.6% on average. Its competing phases and elements may have used any of our builds. Put on one zero, their energies agreed within 0.13 meV per atom in nine of ten, but about one magnetic run in fifty ended in another state."}, "notes": ["A learned potential took the relaxation's first steps, and DFT finished it. No distortion of lower symmetry was looked for, except any that an order of spins or orbitals brings, so the crystal may be unstable against one.", "The hull is built from a list of measured and predicted phases of these elements, in the same method. Most of those were relaxed by a learned potential and then loosely by DFT, which in a few left the potential's cell as it was.", "In our tests the cohesive energies of 22 transition metals missed by 0.4 eV per atom on average, and a compound carries its elements' errors in proportion.", "A label such as S1 counts that element's sites, in the structure's order.", "The formation energy is relative to fcc Ag, fcc Rh and orthorhombic S₈.", "Our list of phases has no other structure of this formula, so none was compared.", "r²SCAN puts Cu's and Ag's filled d levels too high, so such a compound's gap is typically 0.6 to 1.1 eV too narrow, and can close."], "structure": {"cell": {"a": 6.127, "b": 3.534, "c": 7.43, "beta": 105.97}, "sites": [["Ag", "2e", 0.2211, 0.25, 0.001], ["Rh", "2e", 0.7501, 0.25, 0.4971], ["S", "2e", 0.1362, 0.25, 0.6691], ["S", "2e", 0.3576, 0.25, 0.333]], "relaxed_in": "r²SCAN", "before_relaxation": {"source": "a calculated one from the Open Quantum Materials Database", "space_group": "P2_1/m", "cell": {"a": 6.195, "b": 3.57, "c": 7.449, "beta": 106.07}, "sites": [["Ag", "2e", 0.2166, 0.25, 0.0015], ["Rh", "2e", 0.75, 0.25, 0.4963], ["S", "2e", 0.1347, 0.25, 0.6673], ["S", "2e", 0.3579, 0.25, 0.3355]]}}, "values": {"formation_energy_eV_per_atom": -0.466, "energy_above_hull_meV_per_atom": 0, "cohesive_energy_eV_per_atom": 4.02, "band_gap_eV": 0.9, "gap_is_direct": false, "least_direct_gap_eV": 1.17, "density_g_per_cm3": 5.9, "volume_Å3_per_atom": 19.33, "magnetic_order": "none", "dimensions_of_bonding": 3, "is_polar": false, "nearest_neighbours_Å": {"Rh–S": 2.36, "Ag–S": 2.38}, "neighbours": {"Ag": "2 S at 2.38 Å (172° apart)", "Rh": "6 S (1 at 2.36, 4 at 2.37 and 1 at 2.38 Å) [RhS₆ octahedron, angles 83 to 98°]", "S1": "3 Rh (1 at 2.36 and 2 at 2.37 Å) and 1 Ag at 2.38 Å", "S2": "3 Rh (2 at 2.37 and 1 at 2.38 Å) and 1 Ag at 2.38 Å"}, "shortest_distances_of_other_pairs_Å": {"Ag–Ag": 3.23, "Rh–Rh": 3.53}, "lowest_mixture_of_other_formulas": [{"formula": "Rh2S3", "space_group": "Pbcn", "share_of_atoms": 0.625, "formation_energy_eV_per_atom": -0.626, "structure_is_from": "the Materials Project"}, {"formula": "Ag2S", "space_group": "Cmcm", "share_of_atoms": 0.375, "formation_energy_eV_per_atom": -0.125, "structure_is_from": "the Materials Project"}], "energy_above_that_mixture_meV_per_atom": -28}, "notes_on_the_results": {"notes": ["Through its 6 S, Rh shares edges with 6 Rh. That count leaves out Ag.", "The relaxed crystal is itself among the listed phases, one from OQMD.", "No moments survive from a start with parallel spins.", "The band gap is indirect, from a point near k = (0.13, 0.17, −0.5) to a point near k = (0.31, 0.31, −0.4). The least direct gap lies at a point near k = (0.28, 0.28, −0.41). Here k is in the reciprocal axes of the conventional cell."]}, "run_times": {"relaxation_and_ground_state": ["The learned potential PET-MAD, first guess at the structure, which DFT may not use (8 atoms): 15 s on 4 vCPUs (AMD EPYC).", "r²SCAN single point, 2 runs (8 atoms): 11 s (60 k-points, spin-polarised) and 13 s (240 k-points) on 4 vCPUs (AMD EPYC).", "r²SCAN relaxation (8 atoms, 60 k-points, 6 steps): 17 s on 4 vCPUs (AMD EPYC).", "r²SCAN single point with band energies, 5 runs (8 atoms, 60 k-points): from 8 s (bands at 25 k-points) to 20 s (bands at 120 k-points) on 4 vCPUs (AMD EPYC), summing to 63 s.", "Together these used 7.9 vCPU-minutes."]}}